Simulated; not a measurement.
{"formula": "Ba2GaO3F", "space_group": "P4/nmm", "property": "Bader charges", "method": {"name": "r²SCAN, with Bader's analysis of the density", "program": "our DFT code", "known_error": "In our tests on over 100 crystals, our DFT code's and VASP's mean charges of an element differed by 0.01 e in the median, and by about 0.3 e at most, in perchlorates, where our DFT code's match a calculation with all the electrons."}, "notes": ["Sites are numbered by element in the order of the structure's list, and are given only where an element's atoms differ by 0.05 e or more.", "A Bader charge is not an oxidation state: in a salt it's usually smaller, and in an alloy it also counts how the atoms share the space.", "Our own script averages the atoms' charges, and gives any maximum of the density on a bond between two like atoms of a non-metal or metalloid to those atoms.", "The remaining notes are on the crystal's structure and ground state.", "The gap in r²SCAN is typically 20 to 30% too narrow, by our tests."], "structure": {"origin_choice": 2, "cell": {"a": 3.933, "c": 14.173}, "sites": [["Ba", "2c", 0.25, 0.25, 0.1031], ["Ba", "2c", 0.25, 0.25, 0.3775], ["Ga", "2c", 0.25, 0.25, 0.7762], ["O", "2c", 0.25, 0.25, 0.9095], ["O", "4f", 0.75, 0.25, 0.2497], ["F", "2c", 0.25, 0.25, 0.5725]], "relaxed_in": "r²SCAN", "starting_structure": "a calculated one from the Open Quantum Materials Database"}, "values": {"mean_charges_e": {"Ba": 1.58, "Ga": 1.9, "O": -1.39, "F": -0.87}, "charges_of_unlike_sites_e": {"Ba1": 1.54, "Ba2": 1.61}, "mean_basin_volumes_Å3": {"Ba": 22.8, "Ga": 7.9, "O": 13.4, "F": 16.0}}, "ground_state": {"method": "r²SCAN", "program": "our DFT code", "energy_above_hull_meV_per_atom": 42, "magnetic_order": "none"}, "run_times": {"this_property": ["Our DFT code, r²SCAN single point with Bader charges (14 atoms, 196 k-points): 16 s on 4 vCPUs (AMD EPYC)."]}}